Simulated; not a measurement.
{"formula": "Ca2Pd6P3", "space_group": "P-62m", "property": "optical response and colour of a metal", "method": {"name": "r²SCAN", "program": "dft", "known_error": "In our tests on 21 metals, its reflectance near 633 nm missed the measured one by 4 percentage points in the median, but by 19 to 28 in copper, TiN and AuAl₂, and in an earlier test by 38 in VN."}, "notes": ["The spectrum is that of independent particles, without local fields or spin–orbit coupling. The free electrons' damping isn't calculated, but taken as 0.1 eV. The transitions between bands are smeared by 0.1 eV, and their lifetimes, which would smooth peaks and dips, are left out.", "A reflectance is a flat surface's at normal incidence, and the colour is that of its mirror reflection in daylight. They and ε are means over polarisations. The film is free-standing and has that mean ε, and the sunlight is AM1.5G. The sphere is far smaller than the wavelength, and a value for a range is a mean over photon energy. The dip is the lowest clear local minimum from 390 to 750 nm, and its place is only rough.", "The lowest plasmon is taken as the first energy at which ε₁ rises through zero with an ε₂ under 2, or under 5 if that zero is sharp. The strongest peak of energy loss can lie far higher. Over 8 eV ε₁ often grazes zero, so the plasmon can be many eV wide, and another zero could have counted. Its energy hasn't been tested against measurement."], "structure": {"cell": {"a": 7.188, "c": 4.229}, "sites": [["Ca", "2c", "1/3", "2/3", 0], ["Pd", "3f", 0.2179, 0, 0], ["Pd", "3g", 0.6966, 0, 0.5], ["P", "3g", 0.3666, 0, 0.5]], "relaxed_in": "r²SCAN", "starting_structure": "a calculated one from the Open Quantum Materials Database"}, "values": {"unscreened_plasma_energy_of_free_electrons_eV": 2.99, "least_unscreened_plasma_energy_over_polarisations_eV": 2.64, "polarisation_of_plasmon_and_onset": "along c", "lowest_plasmon_eV": 11.62, "interband_onset_eV": null, "reflectance_percent": {"450 nm": 51, "550 nm": 52, "633 nm": 53, "650 nm": 54}, "permittivity_at_633_nm": {"ε1": -0.28, "ε2": 18}, "dip_in_reflectance": {"wavelength_nm": 580, "reflectance_percent": 50}, "interband_ε2": {"0.5 eV": 41, "0.75 eV": 34, "1 eV": 25, "1.25 eV": 30, "1.5 eV": 24, "2 eV": 17, "3 eV": 12, "5 eV": 4.6}, "plasmonic_quality_−ε1/ε2_at_633_nm": 0.02, "colour_CIELAB": {"L*": 77, "a*": 0, "b*": -1, "C*": 1}, "sunlight_absorbed_by_an_opaque_piece_percent": 45, "daylight_through_a_10_nm_film_percent": 25, "width_of_hyperbolic_range_eV": 0.0, "absorption_of_a_small_sphere_in_water_um2_per_um3": {"400 to 700 nm": 16, "700 to 1350 nm": 5.1}, "mean_interband_ε2_from_800_to_2500_nm": 30}, "ground_state": {"method": "r²SCAN", "program": "dft", "energy_above_hull_meV_per_atom": 14, "magnetic_order": "none"}, "notes_on_the_results": {"notes": ["The free electrons' plasma energy is 2.99 eV (2.6 across c and 3.6 along c). The plasmon is given for light polarised along c, where the crystal conducts best. That polarisation's ε₁ first rises through zero at 0.95 eV, but with an ε₂ of 13 that is too damped to count as a plasmon. The lowest zero that is sharp, or has little loss, is the plasmon at 11.62 eV.", "Up to 8 eV, the mean ε₂ of the transitions between bands has a local peak of 43 at 0.6 eV. For light polarised along c, the ε₂ of the transitions between bands is already over 1 at 0.3 eV, the lowest energy that is looked at, so no onset is given. A clear window, in which it stays under 1 just above the plasmon, is looked for only where the plasmon lies under 5 eV.", "At 633 nm, by axis, ε is −3.7 + 18i across c and 6.5 + 17i along c. Depending on the polarisation, it reflects 56% across c and 47% along c, a contrast of 9 points.", "The absorption of a small sphere of it in water has no strong, clear peak between 0.5 and 5 eV, but rises to 67 μm² per μm³ by 5 eV. The sphere's plasmon needs ε₁ near −3.5 and a small ε₂.", "From 0.31 eV to 0.94 eV, ε₁ is negative for one polarisation and positive for another, and that is the widest of several such stretches. But to count as hyperbolic it has to be larger in size than ε₂ in both, and no such range is 0.05 eV wide. Within that stretch it comes nearest at 0.48 eV, where ε is 20 + 52i across c and −25 + 41i along c."]}, "run_times": {"this_property": ["r²SCAN single point with independent-particle optics (11 atoms, 360 k-points, 170 bands, k·p interpolation between the k-points): 1.7 min on 4 vCPUs (AMD EPYC)."]}}